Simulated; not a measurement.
{"material": "amorphous Si₀.₆Sr₀.₄O₀.₉₇N₀.₄₂ on 4H-SiC", "family": "amorphous insulators on GaN and silicon carbide", "design": {"channel": "4H-SiC", "host": "Si", "guest": "Sr", "share": 0.4, "nitrogen": 0.3}, "what": "one periodic stack of amorphous Si₀.₆Sr₀.₄O₀.₉₇N₀.₄₂ and 4H-SiC(0001), with two interfaces", "formula": "Sr18C120H24N22O51Si147", "method": "Quenched from the melt with the learned potential PET-MAD, and partly relaxed in r²SCAN with the channel's inner planes held. The barriers use this stack's line-up, HSE06 edges for the channel, and dielectric-dependent PBE0 edges for the vibrating glass. The channel is two mirrored halves, whose backs are capped with hydrogen and face each other across a gap.", "check_against_measurements": {"summary": "Barriers for holes were compared with 18 photoemission values from three groups, mostly of simple oxides on GaN. A change of insulator within one group's values was 0.63 eV off, against 1.03 eV for predicting no change, but among the metal oxides alone it was hardly better than predicting no change. Barriers for electrons failed the same check (1.6 eV off, no better than no change), and oxynitrides, the interface's own dipole and the other properties are unchecked.", "properties": {"barrier for holes": {"bar": "missed, with an error in a change of 0.63 eV, where 0.5 was allowed and predicting no change gives 1.03", "least_change_taken_as_resolved": "0.65 eV"}}, "failed": {"barrier for electrons": "an error in a change of 1.63 eV, against a bar of 0.50 and 1.60 for predicting no change"}}, "known_limit": "Against 12 measured cases on GaN and SiC, ten of this method's conduction edges were within about 0.8 eV, as often high as low. MgO's was about 3 eV too low, and that of an oxide of Al and Ti 1.5 eV too high. So a change in the barrier for electrons between insulators was no better than predicting none.", "caveats": ["By our own rule, a cell is partly crystallised if its cations' strongest Bragg peak is over half a perfect crystal's. Glassy ones have 0.15 to 0.4 of it, and some lie between.", "The hybrid's gaps of these glasses can miss those of real films by about 2 eV either way. Silica's is 9.9 eV against a measured 8.9 (Afanas'ev and Stesmans, 2000), and MgO's barriers on GaN are 2.3 eV for holes and 0.1 for electrons, against a measured 1.2 and 2.8 (Supardan and colleagues, 2019)."], "against_photoemission": "This very pair wasn't compared. In the check's SiO₂ on 4H-SiC, the insulator's conduction edge over the channel's valence edge is 0.13 eV above one group's measured value, and the barrier for holes is 0.88 eV above one group's measured value. Nitrogen moves the valence edge, and this design may miss by another amount.", "quench_ps": 13.8, "partly_crystallised": false, "strongest_bragg_peak_of_the_cations": 0.173, "barriers_ev": {"electrons": 1.188, "holes": 1.501}, "r2scan_gap_at_one_k_point_ev": 1.328, "largest_force_left_ev_angstrom": 0.111, "structure_from_learned_potential": {"lattice_angstrom": [[9.228, 5.328, 0.0], [-9.228, 5.328, 0.0], [0.0, 0.0, 47.341]], "sites_fractional": [["Si", 0.9999, 0.5019, 0.5781], ["Si", 0.1664, 0.8396, 0.5783], ["Si", 0.0014, 0.0027, 0.5779], ["Si", 0.1719, 0.3363, 0.579], ["Si", 0.3337, 0.67, 0.5776], ["Si", 0.3354, 0.1688, 0.5777], ["Si", 0.4999, 0.4994, 0.5783], ["Si", 0.6624, 0.8294, 0.58], ["Si", 0.5009, 0.9975, 0.5759], ["Si", 0.6731, 0.3367, 0.5772], ["Si", 0.8312, 0.6634, 0.5805], ["Si", 0.8404, 0.1671, 0.5784], ["C", 0.1661, 0.6702, 0.5662], ["C", 0.335, 0.0023, 0.5648], ["C", 0.1677, 0.1681, 0.5648], ["C", 0.3343, 0.5021, 0.5656], ["C", 0.5001, 0.832, 0.5637], ["C", 0.5031, 0.334, 0.5654], ["C", 0.6666, 0.6657, 0.5662], ["C", 0.833, 0.9977, 0.5661], ["C", 0.671, 0.1671, 0.566], ["C", 0.8359, 0.5018, 0.5642], ["C", 0.9975, 0.8342, 0.5661], ["C", 0.0045, 0.3363, 0.5658], ["Si", 0.1663, 0.6675, 0.5257], ["Si", 0.3332, 0.0002, 0.5251], ["Si", 0.1664, 0.1668, 0.5252], ["Si", 0.3335, 0.5004, 0.5255], ["Si", 0.5001, 0.8326, 0.5248], ["Si", 0.5006, 0.3337, 0.5254], ["Si", 0.6666, 0.6665, 0.5261], ["Si", 0.8331, 0.9991, 0.5258], ["Si", 0.6679, 0.1669, 0.5254], ["Si", 0.8337, 0.5007, 0.5251], ["Si", 0.9989, 0.8333, 0.5258], ["Si", 0.0009, 0.3339, 0.5257], ["C", 0.1667, 0.5, 0.5125], ["C", 0.3333, 0.8333, 0.5125], ["C", 0.1667, 1.0, 0.5125], ["C", 0.3333, 0.3333, 0.5125], ["C", 0.5, 0.6667, 0.5125], ["C", 0.5, 0.1667, 0.5125], ["C", 0.6667, 0.5, 0.5125], ["C", 0.8333, 0.8333, 0.5125], ["C", 0.6667, 1.0, 0.5125], ["C", 0.8333, 0.3333, 0.5125], ["C", 0.0, 0.6667, 0.5125], ["C", 0.0, 0.1667, 0.5125], ["Si", 0.1667, 0.5, 0.4725], ["Si", 0.3333, 0.8333, 0.4725], ["Si", 0.1667, 1.0, 0.4725], ["Si", 0.3333, 0.3333, 0.4725], ["Si", 0.5, 0.6667, 0.4725], ["Si", 0.5, 0.1667, 0.4725], ["Si", 0.6667, 0.5, 0.4725], ["Si", 0.8333, 0.8333, 0.4725], ["Si", 0.6667, 1.0, 0.4725], ["Si", 0.8333, 0.3333, 0.4725], ["Si", 0.0, 0.6667, 0.4725], ["Si", 0.0, 0.1667, 0.4725], ["C", 0.1667, 0.6667, 0.4592], ["C", 0.3333, 0.0, 0.4592], ["C", 0.1667, 0.1667, 0.4592], ["C", 0.3333, 0.5, 0.4592], ["C", 0.5, 0.8333, 0.4592], ["C", 0.5, 0.3333, 0.4592], ["C", 0.6667, 0.6667, 0.4592], ["C", 0.8333, 0.0, 0.4592], ["C", 0.6667, 0.1667, 0.4592], ["C", 0.8333, 0.5, 0.4592], ["C", 0.0, 0.8333, 0.4592], ["C", 0.0, 0.3333, 0.4592], ["Si", 0.1667, 0.6667, 0.4193], ["Si", 0.3333, 0.0, 0.4193], ["Si", 0.1667, 0.1667, 0.4193], ["Si", 0.3333, 0.5, 0.4193], ["Si", 0.5, 0.8333, 0.4193], ["Si", 0.5, 0.3333, 0.4193], ["Si", 0.6667, 0.6667, 0.4193], ["Si", 0.8333, 0.0, 0.4193], ["Si", 0.6667, 0.1667, 0.4193], ["Si", 0.8333, 0.5, 0.4193], ["Si", 0.0, 0.8333, 0.4193], ["Si", 0.0, 0.3333, 0.4193], ["C", 1.0, 0.5, 0.4061], ["C", 0.1667, 0.8333, 0.4061], ["C", 0.0, 0.0, 0.4061], ["C", 0.1667, 0.3333, 0.4061], ["C", 0.3333, 0.6667, 0.4061], ["C", 0.3333, 0.1667, 0.4061], ["C", 0.5, 0.5, 0.4061], ["C", 0.6667, 0.8333, 0.4061], ["C", 0.5, 1.0, 0.4061], ["C", 0.6667, 0.3333, 0.4061], ["C", 0.8333, 0.6667, 0.4061], ["C", 0.8333, 0.1667, 0.4061], ["Si", 1.0, 0.5, 0.3661], ["Si", 0.1667, 0.8333, 0.3661], ["Si", 0.0, 0.0, 0.3661], ["Si", 0.1667, 0.3333, 0.3661], ["Si", 0.3333, 0.6667, 0.3661], ["Si", 0.3333, 0.1667, 0.3661], ["Si", 0.5, 0.5, 0.3661], ["Si", 0.6667, 0.8333, 0.3661], ["Si", 0.5, 1.0, 0.3661], ["Si", 0.6667, 0.3333, 0.3661], ["Si", 0.8333, 0.6667, 0.3661], ["Si", 0.8333, 0.1667, 0.3661], ["C", 0.1667, 0.6667, 0.3528], ["C", 0.3333, 0.0, 0.3528], ["C", 0.1667, 0.1667, 0.3528], ["C", 0.3333, 0.5, 0.3528], ["C", 0.5, 0.8333, 0.3528], ["C", 0.5, 0.3333, 0.3528], ["C", 0.6667, 0.6667, 0.3528], ["C", 0.8333, 0.0, 0.3528], ["C", 0.6667, 0.1667, 0.3528], ["C", 0.8333, 0.5, 0.3528], ["C", 0.0, 0.8333, 0.3528], ["C", 0.0, 0.3333, 0.3528], ["H", 0.1667, 0.6667, 0.3302], ["H", 0.3333, 0.0, 0.3302], ["H", 0.1667, 0.1667, 0.3302], ["H", 0.3333, 0.5, 0.3302], ["H", 0.5, 0.8333, 0.3302], ["H", 0.5, 0.3333, 0.3302], ["H", 0.6667, 0.6667, 0.3302], ["H", 0.8333, 0.0, 0.3302], ["H", 0.6667, 0.1667, 0.3302], ["H", 0.8333, 0.5, 0.3302], ["H", 0.0, 0.8333, 0.3302], ["H", 0.0, 0.3333, 0.3302], ["Si", 0.9986, 0.506, 0.9994], ["Si", 0.1643, 0.8339, 0.9961], ["Si", 0.9951, 0.9998, 0.9995], ["Si", 0.1652, 0.333, 0.0088], ["Si", 0.3298, 0.6675, 0.9973], ["Si", 0.3386, 0.173, 0.9966], ["Si", 0.502, 0.5023, 0.0009], ["Si", 0.6675, 0.8407, 0.9993], ["Si", 0.4933, 0.9942, 0.9979], ["Si", 0.6657, 0.337, 0.001], ["Si", 0.8279, 0.6668, 0.9979], ["Si", 0.8377, 0.1707, 0.0003], ["C", 0.166, 0.6698, 0.0127], ["C", 0.3315, 0.0028, 0.0113], ["C", 0.1669, 0.1652, 0.0122], ["C", 0.3333, 0.502, 0.0125], ["C", 0.4967, 0.8327, 0.0127], ["C", 0.499, 0.3352, 0.0141], ["C", 0.6647, 0.6702, 0.0131], ["C", 0.8349, 0.0036, 0.0147], ["C", 0.6641, 0.1657, 0.0115], ["C", 0.8317, 0.5023, 0.0134], ["C", 0.9985, 0.8343, 0.0113], ["C", 0.0009, 0.339, 0.0144], ["Si", 0.1669, 0.6685, 0.0523], ["Si", 0.3332, 0.0003, 0.0518], ["Si", 0.1668, 0.1648, 0.0535], ["Si", 0.3343, 0.5021, 0.0537], ["Si", 0.499, 0.8336, 0.0525], ["Si", 0.5001, 0.3332, 0.0533], ["Si", 0.667, 0.6675, 0.0528], ["Si", 0.8332, 0.9998, 0.0535], ["Si", 0.6652, 0.1653, 0.0524], ["Si", 0.8333, 0.5012, 0.0529], ["Si", 0.9996, 0.8328, 0.052], ["Si", 0.9994, 0.3345, 0.0543], ["C", 0.1667, 0.5, 0.0664], ["C", 0.3333, 0.8333, 0.0664], ["C", 0.1667, 1.0, 0.0664], ["C", 0.3333, 0.3333, 0.0664], ["C", 0.5, 0.6667, 0.0664], ["C", 0.5, 0.1667, 0.0664], ["C", 0.6667, 0.5, 0.0664], ["C", 0.8333, 0.8333, 0.0664], ["C", 0.6667, 1.0, 0.0664], ["C", 0.8333, 0.3333, 0.0664], ["C", 0.0, 0.6667, 0.0664], ["C", 0.0, 0.1667, 0.0664], ["Si", 0.1667, 0.5, 0.1064], ["Si", 0.3333, 0.8333, 0.1064], ["Si", 0.1667, 1.0, 0.1064], ["Si", 0.3333, 0.3333, 0.1064], ["Si", 0.5, 0.6667, 0.1064], ["Si", 0.5, 0.1667, 0.1064], ["Si", 0.6667, 0.5, 0.1064], ["Si", 0.8333, 0.8333, 0.1064], ["Si", 0.6667, 1.0, 0.1064], ["Si", 0.8333, 0.3333, 0.1064], ["Si", 0.0, 0.6667, 0.1064], ["Si", 0.0, 0.1667, 0.1064], ["C", 0.1667, 0.6667, 0.1197], ["C", 0.3333, 0.0, 0.1197], ["C", 0.1667, 0.1667, 0.1197], ["C", 0.3333, 0.5, 0.1197], ["C", 0.5, 0.8333, 0.1197], ["C", 0.5, 0.3333, 0.1197], ["C", 0.6667, 0.6667, 0.1197], ["C", 0.8333, 0.0, 0.1197], ["C", 0.6667, 0.1667, 0.1197], ["C", 0.8333, 0.5, 0.1197], ["C", 0.0, 0.8333, 0.1197], ["C", 0.0, 0.3333, 0.1197], ["Si", 0.1667, 0.6667, 0.1596], ["Si", 0.3333, 0.0, 0.1596], ["Si", 0.1667, 0.1667, 0.1596], ["Si", 0.3333, 0.5, 0.1596], ["Si", 0.5, 0.8333, 0.1596], ["Si", 0.5, 0.3333, 0.1596], ["Si", 0.6667, 0.6667, 0.1596], ["Si", 0.8333, 0.0, 0.1596], ["Si", 0.6667, 0.1667, 0.1596], ["Si", 0.8333, 0.5, 0.1596], ["Si", 0.0, 0.8333, 0.1596], ["Si", 0.0, 0.3333, 0.1596], ["C", 1.0, 0.5, 0.1727], ["C", 0.1667, 0.8333, 0.1727], ["C", 0.0, 0.0, 0.1727], ["C", 0.1667, 0.3333, 0.1727], ["C", 0.3333, 0.6667, 0.1727], ["C", 0.3333, 0.1667, 0.1727], ["C", 0.5, 0.5, 0.1727], ["C", 0.6667, 0.8333, 0.1727], ["C", 0.5, 1.0, 0.1727], ["C", 0.6667, 0.3333, 0.1727], ["C", 0.8333, 0.6667, 0.1727], ["C", 0.8333, 0.1667, 0.1727], ["Si", 1.0, 0.5, 0.2127], ["Si", 0.1667, 0.8333, 0.2127], ["Si", 0.0, 0.0, 0.2127], ["Si", 0.1667, 0.3333, 0.2127], ["Si", 0.3333, 0.6667, 0.2127], ["Si", 0.3333, 0.1667, 0.2127], ["Si", 0.5, 0.5, 0.2127], ["Si", 0.6667, 0.8333, 0.2127], ["Si", 0.5, 1.0, 0.2127], ["Si", 0.6667, 0.3333, 0.2127], ["Si", 0.8333, 0.6667, 0.2127], ["Si", 0.8333, 0.1667, 0.2127], ["C", 0.1667, 0.6667, 0.2261], ["C", 0.3333, 0.0, 0.2261], ["C", 0.1667, 0.1667, 0.2261], ["C", 0.3333, 0.5, 0.2261], ["C", 0.5, 0.8333, 0.2261], ["C", 0.5, 0.3333, 0.2261], ["C", 0.6667, 0.6667, 0.2261], ["C", 0.8333, 0.0, 0.2261], ["C", 0.6667, 0.1667, 0.2261], ["C", 0.8333, 0.5, 0.2261], ["C", 0.0, 0.8333, 0.2261], ["C", 0.0, 0.3333, 0.2261], ["H", 0.1667, 0.6667, 0.2487], ["H", 0.3333, 0.0, 0.2487], ["H", 0.1667, 0.1667, 0.2487], ["H", 0.3333, 0.5, 0.2487], ["H", 0.5, 0.8333, 0.2487], ["H", 0.5, 0.3333, 0.2487], ["H", 0.6667, 0.6667, 0.2487], ["H", 0.8333, 0.0, 0.2487], ["H", 0.6667, 0.1667, 0.2487], ["H", 0.8333, 0.5, 0.2487], ["H", 0.0, 0.8333, 0.2487], ["H", 0.0, 0.3333, 0.2487], ["O", 0.2386, 0.0669, 0.8302], ["O", 0.932, 0.9568, 0.7329], ["O", 0.4064, 0.9762, 0.7318], ["Sr", 0.5341, 0.1609, 0.6447], ["Si", 0.8737, 0.7966, 0.8811], ["Sr", 0.6168, 0.5202, 0.7631], ["N", 0.8993, 0.455, 0.8339], ["N", 0.5731, 0.8747, 0.7079], ["Si", 0.4922, 0.8313, 0.6249], ["O", 0.9852, 0.5005, 0.6131], ["N", 0.4284, 0.7732, 0.864], ["O", 0.53, 0.7024, 0.7857], ["Si", 0.2386, 0.2934, 0.7502], ["Si", 0.0483, 0.5719, 0.7586], ["N", 0.8449, 0.3067, 0.7827], ["N", 0.3257, 0.6656, 0.9614], ["N", 0.4045, 0.5958, 0.6785], ["Si", 0.826, 0.4418, 0.8021], ["Sr", 0.121, 0.4004, 0.9437], ["N", 0.3547, 0.2022, 0.9608], ["O", 0.9209, 0.8325, 0.9132], ["O", 0.9022, 0.3146, 0.9092], ["O", 0.7057, 0.7813, 0.8795], ["N", 0.6869, 0.8691, 0.9643], ["Si", 0.4131, 0.4549, 0.6924], ["O", 0.2073, 0.1242, 0.747], ["O", 0.0934, 0.2231, 0.9066], ["Si", 0.836, 0.0182, 0.9539], ["Si", 0.1277, 0.9087, 0.8455], ["Si", 0.0694, 0.9545, 0.7451], ["O", 0.4746, 0.4716, 0.6128], ["O", 0.026, 0.0297, 0.6158], ["O", 0.3394, 0.6907, 0.6123], ["Sr", 0.6472, 0.6849, 0.9323], ["N", 0.8632, 0.1796, 0.9653], ["O", 0.9875, 0.0137, 0.9642], ["Si", 0.3414, 0.3318, 0.6306], ["Si", 0.1762, 0.0122, 0.6289], ["Si", 0.6451, 0.732, 0.811], ["N", 0.7916, 0.7455, 0.7965], ["O", 0.6486, 0.3416, 0.9661], ["O", 0.3648, 0.3687, 0.7721], ["Si", 0.95, 0.7479, 0.7953], ["Sr", 0.9527, 0.1757, 0.7112], ["Si", 0.6875, 0.1935, 0.764], ["N", 0.2628, 0.7411, 0.6965], ["N", 0.2656, 0.9266, 0.868], ["N", 0.3245, 0.1699, 0.6145], ["O", 0.8139, 0.6577, 0.9642], ["Sr", 0.6189, 0.4283, 0.8622], ["N", 0.3927, 0.3413, 0.6639], ["O", 0.8735, 0.1697, 0.6126], ["O", 0.3539, 0.226, 0.8749], ["Sr", 0.4279, 0.1789, 0.7918], ["Sr", 0.652, 0.6542, 0.6514], ["O", 0.1212, 0.5048, 0.7817], ["O", 0.3157, 0.8103, 0.9144], ["Si", 0.9805, 0.6109, 0.8517], ["O", 0.6093, 0.285, 0.7529], ["N", 0.9183, 0.5908, 0.7778], ["O", 0.4969, 0.9789, 0.6104], ["O", 0.8338, 0.467, 0.6601], ["Sr", 0.6763, 0.1782, 0.9346], ["Sr", 0.3305, 0.7276, 0.8056], ["O", 0.0627, 0.8894, 0.7761], ["Si", 0.9256, 0.1806, 0.9004], ["Sr", 0.1396, 0.5384, 0.6617], ["Sr", 0.7468, 0.3921, 0.7092], ["Si", 0.0152, 0.1881, 0.6299], ["O", 0.989, 0.4888, 0.7293], ["O", 0.5827, 0.0623, 0.7855], ["O", 0.1854, 0.0107, 0.6614], ["O", 0.0785, 0.2767, 0.7567], ["O", 0.5535, 0.6212, 0.8383], ["Sr", 0.7484, 0.1507, 0.8326], ["Sr", 0.1336, 0.2225, 0.8545], ["Sr", 0.3281, 0.1307, 0.701], ["O", 0.0313, 0.2458, 0.8118], ["O", 0.6586, 0.4051, 0.8049], ["O", 0.4705, 0.9695, 0.9622], ["Si", 0.578, 0.7683, 0.8579], ["N", 0.0565, 0.759, 0.825], ["N", 0.8667, 0.641, 0.8717], ["O", 0.1344, 0.8839, 0.7225], ["O", 0.6973, 0.347, 0.612], ["O", 0.4666, 0.8542, 0.657], ["O", 1.0, 0.931, 0.8604], ["O", 0.8877, 0.1351, 0.868], ["O", 0.1664, 0.8726, 0.6124], ["Si", 0.3184, 0.8127, 0.9501], ["O", 0.8176, 0.0328, 0.9194], ["O", 0.5013, 0.491, 0.9659], ["N", 0.1751, 0.8323, 0.9599], ["O", 0.5657, 0.4911, 0.7078], ["O", 0.276, 0.3484, 0.7164], ["Si", 0.428, 0.7601, 0.6885], ["O", 0.5228, 0.1621, 0.8438], ["Sr", 0.7002, 0.8939, 0.7542], ["Si", 0.2516, 0.8231, 0.7252], ["Si", 0.5701, 0.0282, 0.7156], ["Sr", 0.1653, 0.0387, 0.9265], ["O", 0.5658, 0.1396, 0.6917], ["Si", 0.0172, 0.3262, 0.7855], ["Sr", 0.9541, 0.6267, 0.93], ["O", 0.0041, 0.2111, 0.6622], ["O", 0.6626, 0.875, 0.8296], ["O", 0.9895, 0.4944, 0.9658], ["O", 0.2013, 0.7308, 0.7552], ["O", 0.567, 0.4003, 0.9191], ["N", 0.1789, 0.3254, 0.6163], ["Si", 0.3686, 0.1063, 0.8578], ["Si", 0.838, 0.4992, 0.6272], ["N", 0.7261, 0.1307, 0.7343], ["Si", 0.5093, 0.3519, 0.9509], ["Si", 0.2937, 0.7861, 0.8801], ["N", 0.6368, 0.8205, 0.6152], ["O", 0.1321, 0.6457, 0.8702], ["N", 0.8248, 0.6407, 0.6157]]}, "structure_after_r2scan": {"lattice_angstrom": [[9.228, 5.328, 0.0], [-9.228, 5.328, 0.0], [0.0, 0.0, 47.341]], "sites_fractional": [["Si", 1.0, 0.4999, 0.5787], ["Si", 0.1657, 0.8369, 0.5787], ["Si", 0.0003, 0.001, 0.5777], ["Si", 0.1708, 0.3341, 0.5795], ["Si", 0.3336, 0.6685, 0.578], ["Si", 0.3338, 0.1652, 0.5782], ["Si", 0.4986, 0.497, 0.5789], ["Si", 0.6629, 0.8284, 0.5805], ["Si", 0.5003, 0.9956, 0.5766], ["Si", 0.673, 0.3357, 0.5774], ["Si", 0.8313, 0.6614, 0.5812], ["Si", 0.8393, 0.1659, 0.5787], ["C", 0.1658, 0.6683, 0.5665], ["C", 0.3346, 0.9999, 0.5652], ["C", 0.1676, 0.1667, 0.565], ["C", 0.3338, 0.5005, 0.566], ["C", 0.5003, 0.8313, 0.564], ["C", 0.502, 0.3318, 0.5658], ["C", 0.6663, 0.6638, 0.5668], ["C", 0.8325, 0.9969, 0.5661], ["C", 0.6698, 0.1655, 0.5663], ["C", 0.836, 0.5005, 0.5644], ["C", 0.9972, 0.8325, 0.5663], ["C", 0.0039, 0.3347, 0.566], ["Si", 0.1662, 0.6672, 0.5259], ["Si", 0.3332, 0.9999, 0.5254], ["Si", 0.1666, 0.1667, 0.5254], ["Si", 0.3333, 0.5001, 0.5258], ["Si", 0.5002, 0.8325, 0.5251], ["Si", 0.5005, 0.3332, 0.5257], ["Si", 0.6666, 0.6661, 0.5264], ["Si", 0.8329, 0.9988, 0.5258], ["Si", 0.6677, 0.1665, 0.5257], ["Si", 0.8338, 0.5005, 0.5254], ["Si", 0.9987, 0.8328, 0.526], ["Si", 0.001, 0.3337, 0.5258], ["C", 0.1667, 0.5, 0.5125], ["C", 0.3333, 0.8333, 0.5125], ["C", 0.1667, 1.0, 0.5125], ["C", 0.3333, 0.3333, 0.5125], ["C", 0.5, 0.6667, 0.5125], ["C", 0.5, 0.1667, 0.5125], ["C", 0.6667, 0.5, 0.5125], ["C", 0.8333, 0.8333, 0.5125], ["C", 0.6667, 1.0, 0.5125], ["C", 0.8333, 0.3333, 0.5125], ["C", 0.0, 0.6667, 0.5125], ["C", 0.0, 0.1667, 0.5125], ["Si", 0.1667, 0.5, 0.4725], ["Si", 0.3333, 0.8333, 0.4725], ["Si", 0.1667, 1.0, 0.4725], ["Si", 0.3333, 0.3333, 0.4725], ["Si", 0.5, 0.6667, 0.4725], ["Si", 0.5, 0.1667, 0.4725], ["Si", 0.6667, 0.5, 0.4725], ["Si", 0.8333, 0.8333, 0.4725], ["Si", 0.6667, 1.0, 0.4725], ["Si", 0.8333, 0.3333, 0.4725], ["Si", 0.0, 0.6667, 0.4725], ["Si", 0.0, 0.1667, 0.4725], ["C", 0.1667, 0.6667, 0.4592], ["C", 0.3333, 0.0, 0.4592], ["C", 0.1667, 0.1667, 0.4592], ["C", 0.3333, 0.5, 0.4592], ["C", 0.5, 0.8333, 0.4592], ["C", 0.5, 0.3333, 0.4592], ["C", 0.6667, 0.6667, 0.4592], ["C", 0.8333, 0.0, 0.4592], ["C", 0.6667, 0.1667, 0.4592], ["C", 0.8333, 0.5, 0.4592], ["C", 0.0, 0.8333, 0.4592], ["C", 0.0, 0.3333, 0.4592], ["Si", 0.1667, 0.6667, 0.4193], ["Si", 0.3333, 0.0, 0.4193], ["Si", 0.1667, 0.1667, 0.4193], ["Si", 0.3333, 0.5, 0.4193], ["Si", 0.5, 0.8333, 0.4193], ["Si", 0.5, 0.3333, 0.4193], ["Si", 0.6667, 0.6667, 0.4193], ["Si", 0.8333, 0.0, 0.4193], ["Si", 0.6667, 0.1667, 0.4193], ["Si", 0.8333, 0.5, 0.4193], ["Si", 0.0, 0.8333, 0.4193], ["Si", 0.0, 0.3333, 0.4193], ["C", 1.0, 0.5, 0.4061], ["C", 0.1667, 0.8333, 0.4061], ["C", 0.0, 0.0, 0.4061], ["C", 0.1667, 0.3333, 0.4061], ["C", 0.3333, 0.6667, 0.4061], ["C", 0.3333, 0.1667, 0.4061], ["C", 0.5, 0.5, 0.4061], ["C", 0.6667, 0.8333, 0.4061], ["C", 0.5, 1.0, 0.4061], ["C", 0.6667, 0.3333, 0.4061], ["C", 0.8333, 0.6667, 0.4061], ["C", 0.8333, 0.1667, 0.4061], ["Si", 1.0, 0.5, 0.3661], ["Si", 0.1667, 0.8333, 0.3661], ["Si", 0.0, 0.0, 0.3661], ["Si", 0.1667, 0.3333, 0.3661], ["Si", 0.3333, 0.6667, 0.3661], ["Si", 0.3333, 0.1667, 0.3661], ["Si", 0.5, 0.5, 0.3661], ["Si", 0.6667, 0.8333, 0.3661], ["Si", 0.5, 1.0, 0.3661], ["Si", 0.6667, 0.3333, 0.3661], ["Si", 0.8333, 0.6667, 0.3661], ["Si", 0.8333, 0.1667, 0.3661], ["C", 0.1667, 0.6667, 0.3528], ["C", 0.3333, 0.0, 0.3528], ["C", 0.1667, 0.1667, 0.3528], ["C", 0.3333, 0.5, 0.3528], ["C", 0.5, 0.8333, 0.3528], ["C", 0.5, 0.3333, 0.3528], ["C", 0.6667, 0.6667, 0.3528], ["C", 0.8333, 0.0, 0.3528], ["C", 0.6667, 0.1667, 0.3528], ["C", 0.8333, 0.5, 0.3528], ["C", 0.0, 0.8333, 0.3528], ["C", 0.0, 0.3333, 0.3528], ["H", 0.1667, 0.6667, 0.3302], ["H", 0.3333, 0.0, 0.3302], ["H", 0.1667, 0.1667, 0.3302], ["H", 0.3333, 0.5, 0.3302], ["H", 0.5, 0.8333, 0.3302], ["H", 0.5, 0.3333, 0.3302], ["H", 0.6667, 0.6667, 0.3302], ["H", 0.8333, 0.0, 0.3302], ["H", 0.6667, 0.1667, 0.3302], ["H", 0.8333, 0.5, 0.3302], ["H", 0.0, 0.8333, 0.3302], ["H", 0.0, 0.3333, 0.3302], ["Si", 0.9983, 0.5035, 0.9999], ["Si", 0.1645, 0.8323, 0.9969], ["Si", 0.995, 0.9981, 1.0], ["Si", 0.165, 0.3315, 0.009], ["Si", 0.3297, 0.6657, 0.9981], ["Si", 0.3376, 0.1712, 0.9973], ["Si", 0.5022, 0.5003, 0.0013], ["Si", 0.6675, 0.8386, 0.9996], ["Si", 0.4926, 0.9921, 0.9983], ["Si", 0.6652, 0.3349, 0.0013], ["Si", 0.8285, 0.6651, 0.9984], ["Si", 0.8375, 0.1688, 0.0004], ["C", 0.1654, 0.6678, 0.0131], ["C", 0.3315, 0.0014, 0.0117], ["C", 0.1664, 0.1639, 0.0125], ["C", 0.3334, 0.5, 0.0128], ["C", 0.4969, 0.8312, 0.013], ["C", 0.499, 0.3337, 0.0144], ["C", 0.6648, 0.6686, 0.0132], ["C", 0.8345, 0.002, 0.0149], ["C", 0.6639, 0.1641, 0.0115], ["C", 0.8314, 0.5003, 0.0135], ["C", 0.9985, 0.833, 0.0117], ["C", 0.0006, 0.337, 0.0145], ["Si", 0.1666, 0.668, 0.0525], ["Si", 0.3333, 0.0001, 0.052], ["Si", 0.1665, 0.1648, 0.0537], ["Si", 0.334, 0.5014, 0.0539], ["Si", 0.499, 0.8333, 0.0526], ["Si", 0.5002, 0.333, 0.0534], ["Si", 0.6669, 0.6672, 0.0528], ["Si", 0.833, 0.9995, 0.0535], ["Si", 0.665, 0.1648, 0.0524], ["Si", 0.8332, 0.5009, 0.053], ["Si", 0.9995, 0.8326, 0.0521], ["Si", 0.9996, 0.3342, 0.0543], ["C", 0.1667, 0.5, 0.0664], ["C", 0.3333, 0.8333, 0.0664], ["C", 0.1667, 1.0, 0.0664], ["C", 0.3333, 0.3333, 0.0664], ["C", 0.5, 0.6667, 0.0664], ["C", 0.5, 0.1667, 0.0664], ["C", 0.6667, 0.5, 0.0664], ["C", 0.8333, 0.8333, 0.0664], ["C", 0.6667, 1.0, 0.0664], ["C", 0.8333, 0.3333, 0.0664], ["C", 0.0, 0.6667, 0.0664], ["C", 0.0, 0.1667, 0.0664], ["Si", 0.1667, 0.5, 0.1064], ["Si", 0.3333, 0.8333, 0.1064], ["Si", 0.1667, 1.0, 0.1064], ["Si", 0.3333, 0.3333, 0.1064], ["Si", 0.5, 0.6667, 0.1064], ["Si", 0.5, 0.1667, 0.1064], ["Si", 0.6667, 0.5, 0.1064], ["Si", 0.8333, 0.8333, 0.1064], ["Si", 0.6667, 1.0, 0.1064], ["Si", 0.8333, 0.3333, 0.1064], ["Si", 0.0, 0.6667, 0.1064], ["Si", 0.0, 0.1667, 0.1064], ["C", 0.1667, 0.6667, 0.1197], ["C", 0.3333, 0.0, 0.1197], ["C", 0.1667, 0.1667, 0.1197], ["C", 0.3333, 0.5, 0.1197], ["C", 0.5, 0.8333, 0.1197], ["C", 0.5, 0.3333, 0.1197], ["C", 0.6667, 0.6667, 0.1197], ["C", 0.8333, 0.0, 0.1197], ["C", 0.6667, 0.1667, 0.1197], ["C", 0.8333, 0.5, 0.1197], ["C", 0.0, 0.8333, 0.1197], ["C", 0.0, 0.3333, 0.1197], ["Si", 0.1667, 0.6667, 0.1596], ["Si", 0.3333, 0.0, 0.1596], ["Si", 0.1667, 0.1667, 0.1596], ["Si", 0.3333, 0.5, 0.1596], ["Si", 0.5, 0.8333, 0.1596], ["Si", 0.5, 0.3333, 0.1596], ["Si", 0.6667, 0.6667, 0.1596], ["Si", 0.8333, 0.0, 0.1596], ["Si", 0.6667, 0.1667, 0.1596], ["Si", 0.8333, 0.5, 0.1596], ["Si", 0.0, 0.8333, 0.1596], ["Si", 0.0, 0.3333, 0.1596], ["C", 1.0, 0.5, 0.1727], ["C", 0.1667, 0.8333, 0.1727], ["C", 0.0, 0.0, 0.1727], ["C", 0.1667, 0.3333, 0.1727], ["C", 0.3333, 0.6667, 0.1727], ["C", 0.3333, 0.1667, 0.1727], ["C", 0.5, 0.5, 0.1727], ["C", 0.6667, 0.8333, 0.1727], ["C", 0.5, 1.0, 0.1727], ["C", 0.6667, 0.3333, 0.1727], ["C", 0.8333, 0.6667, 0.1727], ["C", 0.8333, 0.1667, 0.1727], ["Si", 1.0, 0.5, 0.2127], ["Si", 0.1667, 0.8333, 0.2127], ["Si", 0.0, 0.0, 0.2127], ["Si", 0.1667, 0.3333, 0.2127], ["Si", 0.3333, 0.6667, 0.2127], ["Si", 0.3333, 0.1667, 0.2127], ["Si", 0.5, 0.5, 0.2127], ["Si", 0.6667, 0.8333, 0.2127], ["Si", 0.5, 1.0, 0.2127], ["Si", 0.6667, 0.3333, 0.2127], ["Si", 0.8333, 0.6667, 0.2127], ["Si", 0.8333, 0.1667, 0.2127], ["C", 0.1667, 0.6667, 0.2261], ["C", 0.3333, 0.0, 0.2261], ["C", 0.1667, 0.1667, 0.2261], ["C", 0.3333, 0.5, 0.2261], ["C", 0.5, 0.8333, 0.2261], ["C", 0.5, 0.3333, 0.2261], ["C", 0.6667, 0.6667, 0.2261], ["C", 0.8333, 0.0, 0.2261], ["C", 0.6667, 0.1667, 0.2261], ["C", 0.8333, 0.5, 0.2261], ["C", 0.0, 0.8333, 0.2261], ["C", 0.0, 0.3333, 0.2261], ["H", 0.1667, 0.6667, 0.2487], ["H", 0.3333, 0.0, 0.2487], ["H", 0.1667, 0.1667, 0.2487], ["H", 0.3333, 0.5, 0.2487], ["H", 0.5, 0.8333, 0.2487], ["H", 0.5, 0.3333, 0.2487], ["H", 0.6667, 0.6667, 0.2487], ["H", 0.8333, 0.0, 0.2487], ["H", 0.6667, 0.1667, 0.2487], ["H", 0.8333, 0.5, 0.2487], ["H", 0.0, 0.8333, 0.2487], ["H", 0.0, 0.3333, 0.2487], ["O", 0.2413, 0.0513, 0.8307], ["O", 0.8908, 0.8873, 0.7347], ["O", 0.4032, 0.9662, 0.7329], ["Sr", 0.541, 0.1658, 0.6446], ["Si", 0.8764, 0.7841, 0.8813], ["Sr", 0.5964, 0.4946, 0.7636], ["N", 0.8919, 0.4381, 0.8342], ["N", 0.5754, 0.8669, 0.7083], ["Si", 0.4922, 0.8281, 0.6252], ["O", 0.9853, 0.4962, 0.6136], ["N", 0.4253, 0.7469, 0.867], ["O", 0.5148, 0.6694, 0.7885], ["Si", 0.2149, 0.2641, 0.7472], ["Si", 0.0473, 0.5604, 0.7583], ["N", 0.8402, 0.291, 0.7827], ["N", 0.3244, 0.6617, 0.9623], ["N", 0.4065, 0.5843, 0.6801], ["Si", 0.8201, 0.4242, 0.8019], ["Sr", 0.1182, 0.3963, 0.9428], ["N", 0.3515, 0.2, 0.9615], ["O", 0.9248, 0.8269, 0.9132], ["O", 0.8992, 0.305, 0.9085], ["O", 0.7088, 0.7691, 0.8802], ["N", 0.6893, 0.8661, 0.9647], ["Si", 0.4111, 0.4399, 0.6925], ["O", 0.1649, 0.0921, 0.7407], ["O", 0.0938, 0.2177, 0.906], ["Si", 0.8371, 0.0152, 0.954], ["Si", 0.1275, 0.8908, 0.8452], ["Si", 0.046, 0.9173, 0.7445], ["O", 0.4717, 0.4662, 0.6136], ["O", 0.0208, 0.0252, 0.6154], ["O", 0.3422, 0.6892, 0.6125], ["Sr", 0.6516, 0.6823, 0.9328], ["N", 0.8645, 0.1766, 0.9654], ["O", 0.9884, 0.0113, 0.9646], ["Si", 0.3376, 0.3248, 0.6309], ["Si", 0.1679, 0.0054, 0.6288], ["Si", 0.6378, 0.7055, 0.8126], ["N", 0.7842, 0.7212, 0.7981], ["O", 0.6454, 0.3359, 0.9664], ["O", 0.3381, 0.3219, 0.7703], ["Si", 0.9449, 0.7299, 0.7956], ["Sr", 0.9043, 0.0845, 0.707], ["Si", 0.6863, 0.18, 0.7633], ["N", 0.2691, 0.7314, 0.6984], ["N", 0.2644, 0.9047, 0.8673], ["N", 0.3203, 0.1625, 0.6154], ["O", 0.8162, 0.6551, 0.9648], ["Sr", 0.621, 0.409, 0.8643], ["N", 0.3899, 0.3273, 0.6641], ["O", 0.8708, 0.1682, 0.6131], ["O", 0.3504, 0.1988, 0.8772], ["Sr", 0.4208, 0.1487, 0.7908], ["Sr", 0.6509, 0.6502, 0.6504], ["O", 0.1162, 0.4831, 0.7798], ["O", 0.3029, 0.7934, 0.9148], ["Si", 0.9773, 0.594, 0.8517], ["O", 0.6039, 0.2681, 0.7533], ["N", 0.9169, 0.5744, 0.7781], ["O", 0.4968, 0.9773, 0.6115], ["O", 0.8313, 0.4565, 0.6605], ["Sr", 0.6761, 0.1747, 0.9347], ["Sr", 0.3061, 0.6813, 0.8097], ["O", 0.0578, 0.8752, 0.7769], ["Si", 0.9253, 0.1727, 0.8996], ["Sr", 0.1096, 0.5001, 0.6765], ["Sr", 0.7396, 0.3798, 0.7094], ["Si", 0.0119, 0.1838, 0.6298], ["O", 0.9931, 0.4904, 0.7276], ["O", 0.5864, 0.0448, 0.7848], ["O", 0.1557, 0.9973, 0.6615], ["O", 0.0556, 0.2498, 0.7536], ["O", 0.5513, 0.5985, 0.8407], ["Sr", 0.7481, 0.1331, 0.8316], ["Sr", 0.1316, 0.2032, 0.8537], ["Sr", 0.3139, 0.1083, 0.6995], ["O", 0.0321, 0.2324, 0.8101], ["O", 0.6511, 0.3818, 0.8048], ["O", 0.4688, 0.9649, 0.9625], ["Si", 0.5763, 0.7484, 0.8593], ["N", 0.0527, 0.7405, 0.8251], ["N", 0.8703, 0.6276, 0.8732], ["O", 0.1226, 0.8538, 0.7232], ["O", 0.6982, 0.3462, 0.6123], ["O", 0.4705, 0.8454, 0.6578], ["O", 0.0021, 0.9164, 0.8603], ["O", 0.8882, 0.1229, 0.8674], ["O", 0.1637, 0.8682, 0.6129], ["Si", 0.316, 0.807, 0.9506], ["O", 0.8197, 0.0278, 0.9194], ["O", 0.5032, 0.4883, 0.9662], ["N", 0.1751, 0.8292, 0.9607], ["O", 0.5563, 0.4674, 0.7097], ["O", 0.2673, 0.3338, 0.7152], ["Si", 0.4307, 0.7494, 0.6884], ["O", 0.525, 0.1431, 0.8456], ["Sr", 0.6734, 0.8749, 0.7581], ["Si", 0.2518, 0.8095, 0.7268], ["Si", 0.566, 0.018, 0.7153], ["Sr", 0.1672, 0.0371, 0.9265], ["O", 0.5562, 0.1268, 0.6918], ["Si", 0.0089, 0.3048, 0.7832], ["Sr", 0.9589, 0.6259, 0.9311], ["O", 0.9952, 0.1933, 0.6625], ["O", 0.6561, 0.8515, 0.8305], ["O", 0.9885, 0.4881, 0.9663], ["O", 0.2031, 0.7188, 0.7571], ["O", 0.565, 0.3942, 0.9194], ["N", 0.1764, 0.3195, 0.6171], ["Si", 0.3679, 0.0856, 0.8584], ["Si", 0.8413, 0.4962, 0.6276], ["N", 0.7244, 0.12, 0.7335], ["Si", 0.5067, 0.347, 0.9512], ["Si", 0.2895, 0.7657, 0.8806], ["N", 0.6392, 0.8205, 0.6158], ["O", 0.1313, 0.6249, 0.8693], ["N", 0.8262, 0.6376, 0.6166]]}, "definitions": "The barrier for holes is the channel's valence edge less the insulator's, and that for electrons is the insulator's conduction edge less the channel's. By our own rule, the glass's valence edge passes over one filled level for every 20 anions, which in oxides usually puts it 0.2 to 0.7 eV under the highest, and with nitrogen can put it further. Its conduction edge passes over up to as many empty levels that are spread over fewer than ten atoms.", "run_times": ["r²SCAN and HSE06 on the channel's crystal (8 atoms): 8 s on 16 vCPUs (Intel Xeon).", "melt, quench and vibrations of the glass with PET-MAD, 6 runs (115 atoms): 3,086 to 3,284 s each on 4 vCPUs (AMD EPYC).", "r²SCAN relaxation of the glass in the DFT code, 6 runs (115 atoms): 226 to 850 s each on 16 vCPUs (AMD EPYC, Intel Xeon).", "levels of the glass in the DFT code, once with HSE06 and twice with dielectric-dependent PBE0, 6 runs (115 atoms): 249 to 459 s each on 16 vCPUs (AMD EPYC, Intel Xeon).", "melt and quench of the insulator on the channel with PET-MAD, 10 runs (286 atoms): 946 to 1,832 s each on 16 vCPUs (AMD EPYC, Intel Xeon).", "r²SCAN relaxation of the stack in the DFT code, 10 runs (382 atoms): 162 to 600 s each on 16 vCPUs (AMD EPYC, Intel Xeon)."]}